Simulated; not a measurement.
{"formula": "YPSe3S", "space_group": "P-1", "property": "point defect", "of": {"defect": "Se vacancy", "site": ["Se", "2i", 0.1225, 0.533, 0.7679]}, "method": {"name": "DD-RSH-CAM supercell at one k-point, with the atoms held where r²SCAN+rVV10 left them after a search in PBEsol, and corrected for its size", "program": "VASP 6.6.1, with our DFT code for the band gap and the permittivities, and pydefect 0.10.1 for the correction", "known_error": "Seven anion vacancies' levels were 0.2 eV from measured ones on average."}, "notes": ["The remaining notes are on the crystal's structure and ground state.", "The gap in r²SCAN+rVV10 is typically 20 to 30% too narrow, by our tests."], "caution": "Some of these results are doubtful; see the notes after them.", "values": {"host_band_gap_eV": 2.59, "stable_charges": [2, 1, 0], "further_charges_may_be_stable": true, "transition_levels": [{"charges": "+2/+1", "above_valence_band_eV": 0.36, "below_conduction_band_eV": 2.23}, {"charges": "+1/0", "above_valence_band_eV": 0.83, "below_conduction_band_eV": 1.76}]}, "structure": {"cell": {"a": 6.664, "b": 6.819, "c": 7.162, "alpha": 84.92, "beta": 88.39, "gamma": 80.21}, "sites": [["Y", "2i", 0.2122, 0.1963, 0.0662], ["P", "2i", 0.3076, 0.7704, 0.7986], ["Se", "2i", 0.0753, 0.0421, 0.7341], ["Se", "2i", 0.1225, 0.533, 0.7679], ["Se", "2i", 0.4276, 0.2614, 0.3846], ["S", "2i", 0.3949, 0.7772, 0.0727]], "relaxed_in": "r²SCAN+rVV10", "starting_structure": "a calculated one from the Open Quantum Materials Database"}, "ground_state": {"method": "r²SCAN+rVV10", "program": "our DFT code", "energy_above_hull_meV_per_atom": 15, "magnetic_order": "none"}, "notes_on_the_results": {"notes": ["Charges from +2 to 0 were calculated, in a supercell of 48 atoms whose images lie 11.0 Å apart. There, at one mean-value k-point, away from Γ, VASP relaxed seven defect structures with PBEsol, and then, with r²SCAN+rVV10, the best at each charge that the defect held. A relaxation stops, often at its first step in the second functional, once it is predicted to gain under 4 meV more in the first or 8 meV in the second, and that gain is counted. One that runs out of steps may have up to 50 meV left. The size correction (after Kumagai and Oba) uses a static permittivity of 5.5 to 10.8 by axis. Of three sites it is on the one that is lowest at a charge of +2, by 0.01 and 0.33 eV in PBEsol. Its other charges were started only there, and on another site its levels may differ.", "VASP then ran DD-RSH-CAM on three of the defect's structures and on the perfect cell, with the atoms held. Those are the states that were stable in r²SCAN or might become so, and the hybrid hasn't tested any other charge. The valence-band top is the perfect cell's highest level, moved by r²SCAN's step from its k-point to the true top, and the gap of 2.6 eV is DD-RSH-CAM's by our DFT code. DD-RSH-CAM's share of exact exchange falls from 100% at short range to 18% at long range, which is the inverse of the crystal's electronic permittivity, and is half way between at 0.4 Å.", "As the Fermi level rises through the gap, the defect's charge goes from +2 to +1, then 0. (+2/+1) lies 0.36 eV above the valence-band top and 2.23 eV below the conduction-band bottom. (+1/0) lies 0.83 eV above the valence-band top and 1.76 eV below the conduction-band bottom. No negative state was found to be stable in the gap.", "Counting from the valence-band top, the study from r²SCAN+rVV10's energies, in HSE06's gap of 2.1 eV, has (+2/+1) at 0.11 eV; (+1/0) at 0.55 eV. That puts (+2/+1) 2.04 eV and (+1/0) 1.60 eV below HSE06's conduction-band bottom.", "At a charge of +2, its nearest P (at first 2.22 Å away) moves about 0.45 Å outwards. At a charge of +1, with one unpaired electron and 88% of the atoms' spin on one P, two Se and one S, its nearest P (at first 2.22 Å away) moves about 0.05 Å outwards. At a charge of 0, its nearest P (at first 2.22 Å away) moves about 0.2 Å inwards.", "No run was made at a negative charge, since the search stops where PBEsol shows no level of the defect's own for more electrons, so such a state isn't ruled out.", "In the study in r²SCAN, the last hole at a charge of +2 is bound hardly more deeply, if at all, than one that traps itself in the perfect crystal, which gains 0.25 eV with its self-interaction avoided. So it may belong or pass to the host, and that charge may not be stable.", "The remaining notes are on the crystal's structure and ground state.", "Another structure of this formula, one from OQMD in space group P-1 too but with its atoms arranged differently, lies 13 meV per atom below the crystal."]}, "run_times": {"this_property": ["Our DFT code, r²SCAN DFPT permittivity and Born charges with their ground state (12 atoms, 48 k-points, further k-points of its own for the field's response): 37 s on 16 vCPUs (AMD EPYC).", "Our DFT code, RPA@r²SCAN dielectric matrix at one q-point with its ground state (12 atoms, 2 k-points, 1,332 empty bands, 150 eV screening cutoff): 29 s on 16 vCPUs (AMD EPYC).", "Our DFT code, DD-RSH-CAM single point (12 atoms, 36 k-points): 2.9 min on 16 vCPUs (AMD EPYC).", "Our DFT code, DD-RSH-CAM's screened stand-in single point with band energies (12 atoms, 36 k-points, bands at 5 k-points): 5.9 min on 16 vCPUs (Intel Xeon).", "Our DFT code, r²SCAN single point (12 atoms, 36 k-points): 11 s on 4 vCPUs (AMD EPYC).", "Our DFT code, r²SCAN single point (12 atoms, 140 k-points): 12 s on 16 vCPUs (AMD EPYC).", "Our DFT code, r²SCAN single point with band energies, 2 runs (12 atoms, 36 k-points): 9 s (bands at 66 k-points) and 17 s (bands at 126 k-points) on 16 vCPUs (AMD EPYC).", "Our DFT code, r²SCAN single point with band energies, 3 runs (12 atoms): from 16 s (60 k-points, bands at 4 k-points) to 18 s (36 k-points, bands at 15 k-points) on 4 vCPUs (AMD EPYC), summing to 51 s.", "Our DFT code, HSE06 single point with band energies (12 atoms, 36 k-points, bands at 5 k-points): 3.5 min on 16 vCPUs (AMD EPYC).", "Our DFT code, r²SCAN DFPT Γ-point phonons, permittivity and Born charges with their ground state (12 atoms, 48 k-points, further k-points of its own for the field's response): 71 s on 16 vCPUs (Intel Xeon).", "pydefect, finite-size charge corrections, 10 runs: 2 to 4 s each on 4 vCPUs, summing to 28 s.", "Its runs, timed or not, include those on the perfect crystal, and the semilocal search for the defect's structures."]}}